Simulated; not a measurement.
{"title": "Dissociative adsorption, on bare Si(100), with buckled dimers (p(2×2)): SiH₃(NSi₂H₆) dissociates at its bond to NSi₂H₆", "sort": "dissociative adsorption", "process": "Steps of this sort occur in chemical vapour and atomic layer deposition. These molecules and this surface are one of many combinations that were calculated for comparison, and need not be a working process.", "equation": "SiH₃(NSi₂H₆) → SiH₃* + NSi₂H₆*", "notation": "A star marks what is bound to the surface. NSi₂H₆ is disilylamido.", "surface": "bare Si(100), with buckled dimers (p(2×2))", "molecules": ["SiH₃(NSi₂H₆), trisilylamine (TSA)"], "series": [{"series": "on several surfaces: SiH₃(NSi₂H₆) dissociates at its bond to NSi₂H₆", "what_changes": "the surface", "here": "bare Si(100), with buckled dimers (p(2×2))"}, {"series": "on bare Si(100), with buckled dimers (p(2×2)): SiH₃L dissociates at its bond to L", "what_changes": "the ligand L", "here": "NSi₂H₆"}], "method": {"slab": "The slab was cut from the bulk crystal, with 7 atomic layers and an H-capped back. The lowest 2 layers and their H are held. The cell has r²SCAN+rVV10's own lattice constants. The p(2×2) buckling stands in for the real face's closely related c(4×2). For this record DFT relaxed all but the 32 held atoms of the slab's 72 (Si₅₆H₁₆), in a periodic cell of 10.87 by 10.87 Å at 90° (1.18 nm²) that is 27.5 Å high. Any DFT that went into making the slab beforehand, as for its lattice constants, was done in our DFT code, another plane-wave PAW code.", "dft": "Plane-wave PAW DFT in VASP 6.6.1, with a cutoff of 500 eV, a 2×2 mesh of k-points shifted from Γ by 0.5 and 0.5 of a step, Gaussian smearing of 0.01 eV and a dipole correction. Each gas is one molecule in a box, at the same cutoff. The PAW datasets are VASP's H_GW, N_GW_new and Si, whose projectors are applied in real space on slabs. Structures were converged on r²SCAN+rVV10's own forces, to 0.03 eV/Å unless a doubt says otherwise, by our optimiser, in which a learned potential only chooses the next point. Each energy is then a single point from a fresh start, with its total moment held at a whole number. Where a closed shell on a slab had orbitals that polarise easily, or a narrow gap, a start with opposed moments was tried too, and a triplet if that won, if the gap was narrow or, in r²SCAN+rVV10, if one atom had filled and empty levels close together. A molecule with a small gap was tried at other total moments. Other methods began from r²SCAN+rVV10's moments, and on a slab kept an open shell's total. The lowest state is given, and that search can miss a lower one. The values in HSE06-D3(BJ), rev-vdW-DF2 and RPBE are such single points on r²SCAN+rVV10's structures, and not those methods' own minima or saddles. RPBE has no dispersion term, so can put a state that dispersion binds, as it does a large adsorbed molecule, far too high. Short launches in RPBE start each run, seed its spins, and print the charges of r²SCAN+rVV10's orbitals, which they then hold still. Their energies and forces, of which VASP can warn, aren't used.", "search": "Paths were searched with the potential PET-MAD (PET-MAD-S 1.6, learned from r²SCAN without spin), with D3(BJ) added. From 4 choices of reacting atoms it relaxed 252 poses with the bonds half made, tried to climb from 21 of them to saddles, and drove the bonds from 20 other starts, and found 24 paths, repeats included. The choices were of these sorts: with the molecule's Si brought to a Si atom bonded to three Si, and its N to a Si atom bonded to three Si, across the bond between those; with the molecule's Si brought to a Si atom bonded to three Si, and its N to a Si atom bonded to three Si. A second learned potential made 130 further searches for saddles and relaxed 200 poses of the adsorbed gas. The path that is given began as the second potential's proposal. 5 of the lowest paths were then tried in DFT. The record gives one that runs downhill from the gas if there is one, and otherwise the lowest, preferring those without side reactions. Each saddle has a negative curvature in DFT, and was followed down on both sides. A lower path, or another reaction altogether, may exist. Any barrier between the gas and the path's start wasn't searched for in DFT.", "zero_point_terms": "They are harmonic, from the vibrations of 20 atoms at and around the reacting bonds, with all the others held. Each is for r²SCAN+rVV10's own states, and needn't suit a method whose value is between others. DFT's are from central differences of 0.03 Å, which soften the turning of an X–H, so that a free H₂'s or HF's reads up to about 200i cm⁻¹. "}, "known_errors": ["This sort of step missed our check against measurements. Against 2 measured activation energies of water's and methanol's sticking on Si(001), with zero-point terms added, r²SCAN+rVV10 was off by 0.45 eV on average (123% of their mean size), and too low in each. On the same structures the error was 0.27 eV (74%) in HSE06-D3(BJ), 0.33 eV (92%) in rev-vdW-DF2, 0.15 eV (40%) in RPBE. An apparent activation energy of sticking is only a rough measure of the saddle's energy from the gas. No precursor was checked. These checks, and any counts of repeated searches, are from calculations in our DFT code, another code. On our DFT code's structures for 81 cases, VASP's barriers and energies differed from that code's by a mean 0.016 eV in r²SCAN+rVV10 (1.4% of their mean size), by 0.009 eV or less in HSE06-D3(BJ) and RPBE (under 1%), and by 0.031 eV in rev-vdW-DF2 (3%). In the 38 quickest of 64 cases that were repeated whole, r²SCAN+rVV10's values differed by a median 0.013 eV (1%). But three of those searches ended with another path or site, and had values up to fourfold, or 1.5 eV, apart.", "In 97 random steps of this kind, searched with one potential, a second search with twice the tries found a path more than 0.1 eV lower, or one with no barrier, in 16, where barriers averaged 0.9 eV. Three slower ones hadn't ended, and neither search can find a mechanism that wasn't among its routes.", "In our DFT code, a finer k-mesh moved barriers and reaction energies by under 0.01 eV on average (under 1%), and by 0.17 eV at most.", "Energies are electronic ones, extrapolated to no smearing, with no zero-point, thermal or entropy terms and no spin–orbit coupling. They hold for this slab and coverage, and the slab's size wasn't varied for this case."], "doubts": ["Some of these results are doubtful; see the notes after them."], "reacting_bonds": {"site_and_mechanism": "with the molecule's Si brought to a Si atom bonded to three Si, and its N to a Si atom bonded to three Si", "bonds_to_form": ["Si73–Si50", "N78–Si49"], "bonds_to_break": ["Si73–N78"]}, "outcome": "One saddle was found on the path.", "values": [{"quantity": "barrier", "definition": "The energy of the saddle less that of the path's start.", "eV": {"r²SCAN+rVV10": 0.21, "HSE06-D3(BJ)": 0.19, "rev-vdW-DF2": 0.18, "RPBE": 0.22}, "agreement": "The slab's 3 methods with dispersion span 0.03 eV, or 14% of r²SCAN+rVV10's value.", "zero_point_term_to_add_eV": {"r²SCAN+rVV10": -0.01}}, {"quantity": "saddle's energy from the gas", "definition": "The energy of the saddle less that of the reactants apart. It's negative where the saddle lies below the gas's level.", "eV": {"r²SCAN+rVV10": -0.86, "HSE06-D3(BJ)": -1.28, "rev-vdW-DF2": -0.89, "RPBE": 0.57}, "agreement": "The slab's 3 methods with dispersion agree on the sign, and span 0.42 eV, or 49% of r²SCAN+rVV10's value. RPBE, without dispersion, has the opposite sign to r²SCAN+rVV10.", "zero_point_term_to_add_eV": {"r²SCAN+rVV10": 0.05}}, {"quantity": "reverse barrier", "definition": "The energy of the saddle less that of the path's end.", "eV": {"r²SCAN+rVV10": 1.56, "HSE06-D3(BJ)": 1.36, "rev-vdW-DF2": 1.21, "RPBE": 1.58}, "agreement": "The slab's 3 methods with dispersion span 0.35 eV, or 22% of r²SCAN+rVV10's value.", "zero_point_term_to_add_eV": {"r²SCAN+rVV10": 0.03}}, {"quantity": "largest rise", "definition": "Each method's own largest rise from one state to a later one, between the reactants and the products, among the states that it calculated. In r²SCAN+rVV10 it's from the path's start to the saddle.", "eV": {"r²SCAN+rVV10": 0.21, "HSE06-D3(BJ)": 0.19, "rev-vdW-DF2": 0.18, "RPBE": 0.57}, "agreement": "The slab's 3 methods with dispersion span 0.03 eV, or 14% of r²SCAN+rVV10's value.", "zero_point_term_to_add_eV": {"r²SCAN+rVV10": -0.01}}, {"quantity": "adsorption energy", "definition": "The energy of the path's start less that of the reactants apart. It's negative where the gas binds. In that state Si49–N78 formed already, though none of the step's bonds has parted. Only places near the reacting sites were searched.", "eV": {"r²SCAN+rVV10": -1.07, "HSE06-D3(BJ)": -1.47, "rev-vdW-DF2": -1.08, "RPBE": 0.35}, "agreement": "The slab's 3 methods with dispersion agree on the sign, and span 0.40 eV, or 37% of r²SCAN+rVV10's value. RPBE, without dispersion, has the opposite sign to r²SCAN+rVV10.", "zero_point_term_to_add_eV": {"r²SCAN+rVV10": 0.06}}, {"quantity": "reaction energy", "definition": "The energy of the path's end less that of the reactants apart. It's negative where the step releases energy. The product is the minimum in which this path ends, and may not be the lowest.", "eV": {"r²SCAN+rVV10": -2.42, "HSE06-D3(BJ)": -2.65, "rev-vdW-DF2": -2.1, "RPBE": -1.02}, "agreement": "The slab's 3 methods with dispersion agree on the sign, and span 0.55 eV, or 23% of r²SCAN+rVV10's value. RPBE, without dispersion, has the same sign as r²SCAN+rVV10.", "zero_point_term_to_add_eV": {"r²SCAN+rVV10": 0.02}}, {"quantity": "reaction energy to the lowest product found", "definition": "The same equation's energy, to the lowest product of a separate search over sites and conformers, which a learned potential proposed and DFT relaxed. No path to that product was calculated. This case's series take this value. Its route or site, before it relaxed: with the molecule's Si brought to a Si atom bonded to three Si, and its N to a Si atom bonded to three Si, across the bond between those. In it Si49 is bonded to Si73, Si48, Si41 and Si52; Si52 is bonded to N78, Si43, Si44 and Si49; Si73 is bonded to H76, H74, H75 and Si49; N78 is bonded to Si77, Si79 and Si52.", "eV": {"r²SCAN+rVV10": -2.58, "HSE06-D3(BJ)": -2.86, "rev-vdW-DF2": -2.45, "RPBE": -1.39}, "agreement": "The slab's 3 methods with dispersion agree on the sign, and span 0.41 eV, or 16% of r²SCAN+rVV10's value. RPBE, without dispersion, has the same sign as r²SCAN+rVV10."}], "rate_constants": {"about": "log₁₀ of rates in s⁻¹ over one saddle at one site, by harmonic transition-state theory. Each takes its method's energies, and r²SCAN+rVV10's quantum vibrations of the atoms that the zero-point terms cover, with those under 50 cm⁻¹ raised to that. The spread is that of the methods with dispersion. It isn't the whole error, since tunnelling, other paths, anharmonic motion and the other atoms' entropy are left out. None is given where a barrier is too low for the theory, or from a molecule that the method binds by under 3kT. They haven't been checked against measurements, and aren't rates of growth or etching.", "tables": [{"of": "From the gas over the saddle. It's for a free site and an ideal gas at 1 Torr, and holds while adsorbed molecules mostly desorb again. None is given where they would mostly fill the site.", "rates": [{"celsius": 400, "log10_per_second": {"r²SCAN+rVV10": 4.3, "HSE06-D3(BJ)": null, "rev-vdW-DF2": 4.6, "RPBE": -6.4}}]}, {"of": "From the path's start over the saddle. The molecule can desorb instead, so this doesn't rank gases by how readily they react.", "rates": [{"celsius": 100, "log10_per_second": {"r²SCAN+rVV10": 9.5, "HSE06-D3(BJ)": 9.8, "rev-vdW-DF2": 9.8, "RPBE": null}, "spread_in_decades": 0.3}, {"celsius": 200, "log10_per_second": {"r²SCAN+rVV10": 10.1, "HSE06-D3(BJ)": 10.3, "rev-vdW-DF2": 10.3, "RPBE": null}, "spread_in_decades": 0.2}, {"celsius": 300, "log10_per_second": {"r²SCAN+rVV10": 10.4, "HSE06-D3(BJ)": 10.6, "rev-vdW-DF2": 10.6, "RPBE": null}, "spread_in_decades": 0.2}, {"celsius": 400, "log10_per_second": {"r²SCAN+rVV10": 10.7, "HSE06-D3(BJ)": 10.8, "rev-vdW-DF2": 10.9, "RPBE": null}, "spread_in_decades": 0.2}]}, {"of": "Backwards from the path's end over the saddle.", "rates": [{"celsius": 100, "log10_per_second": {"r²SCAN+rVV10": -10.5, "HSE06-D3(BJ)": -7.9, "rev-vdW-DF2": -5.9, "RPBE": -10.9}, "spread_in_decades": 4.6}, {"celsius": 200, "log10_per_second": {"r²SCAN+rVV10": -6.1, "HSE06-D3(BJ)": -4.0, "rev-vdW-DF2": -2.4, "RPBE": -6.3}, "spread_in_decades": 3.7}, {"celsius": 300, "log10_per_second": {"r²SCAN+rVV10": -3.2, "HSE06-D3(BJ)": -1.5, "rev-vdW-DF2": -0.1, "RPBE": -3.4}, "spread_in_decades": 3.1}, {"celsius": 400, "log10_per_second": {"r²SCAN+rVV10": -1.1, "HSE06-D3(BJ)": 0.3, "rev-vdW-DF2": 1.5, "RPBE": -1.3}, "spread_in_decades": 2.6}]}]}, "notes": ["HSE06-D3(BJ)'s exact exchange is on VASP's coarser grid (PRECFOCK = Fast). "], "states": {"about": "All of these are r²SCAN+rVV10's, unless a key names another method. An atom's number is its place in the cell, and a bonded neighbour is any atom within about 1.3 times the sum of the covalent radii, which at a saddle can be a mere contact. Energies count from the surface before the step, with any arriving gas far away. An imaginary wavenumber is from DFT's curvature along a direction that the optimiser's model gave, so its size is roughly a lower limit. An atom's moment is that within its Voronoi cell. A slab's gap and edges are those of the whole thin slab at its k-points, surface states and underside included, so they aren't the material's own. Those points omit Γ, so they can overstate even the slab's gap, and serve only to compare states. Where a molecule has no bound empty level, its LUMO is a state of its box. The dipole is the whole cell's, and is positive where its positive end is on top. Bader's charges are left out where their basins were doubtful, and on a slab with covalent bonds between like atoms, where their signs can mislead. Hirshfeld's are on another scale, and are usually several times smaller. ", "in_order": [{"state": "the surface before the step", "is": "a minimum", "bonded_neighbours_Å": {"Si49": "Si48 2.33, Si41 2.33, Si52 2.34", "Si50": "Si53 2.34, Si42 2.38, Si41 2.38"}, "hirshfeld_charges_e": {"Si49": 0.1, "Si50": -0.08}, "gap_eV": {"r²SCAN+rVV10": 0.44, "HSE06-D3(BJ)": 0.8}, "band_edges_from_the_vacuum_eV": {"r²SCAN+rVV10": {"highest_filled": -5.35, "lowest_empty": -4.9}, "HSE06-D3(BJ)": {"highest_filled": -5.5, "lowest_empty": -4.7}}, "dipole_e_Å": -0.22}, {"state": "the arriving gas", "is": "a molecule of Si₃NH₉", "lengths_Å": {"Si73–N78": 1.73}, "bonded_neighbours_Å": {"Si73": "H76 1.48, H75 1.48, H74 1.48, N78 1.73", "N78": "Si77 1.73, Si79 1.73, Si73 1.73"}, "hirshfeld_charges_e": {"Si73": 0.35, "N78": -0.35}, "homo_lumo_gap_eV": {"r²SCAN+rVV10": 5.71, "HSE06-D3(BJ)": 6.39}}, {"state": "the path's start", "is": "a minimum", "energy_eV": -1.07, "lengths_Å": {"Si73–Si50": 3.55, "N78–Si49": 1.95, "Si73–N78": 1.82}, "bonded_neighbours_Å": {"Si49": "N78 1.95, Si41 2.38, Si48 2.39, Si52 2.42", "Si50": "Si53 2.31, Si42 2.35, Si41 2.38", "Si73": "H75 1.47, H74 1.47, H76 1.48, N78 1.82", "N78": "Si77 1.82, Si73 1.82, Si79 1.86, Si49 1.95"}, "hirshfeld_charges_e": {"Si49": 0.11, "Si50": -0.09, "Si73": 0.34, "N78": -0.27}, "gap_eV": {"r²SCAN+rVV10": 0.48, "HSE06-D3(BJ)": 0.82}, "dipole_e_Å": 0.39}, {"state": "the saddle", "is": "a saddle", "energy_eV": -0.86, "lengths_Å": {"Si73–Si50": 2.84, "N78–Si49": 1.92, "Si73–N78": 1.88}, "angles_deg": {"N78–Si73–Si50": 125, "Si73–N78–Si49": 101}, "bonded_neighbours_Å": {"Si49": "N78 1.92, Si48 2.38, Si41 2.40, Si52 2.42", "Si50": "Si53 2.36, Si42 2.37, Si41 2.42, Si73 2.84", "Si73": "H74 1.48, H75 1.48, H76 1.49, N78 1.88, Si50 2.84", "N78": "Si77 1.80, Si79 1.82, Si73 1.88, Si49 1.92"}, "hirshfeld_charges_e": {"Si49": 0.11, "Si50": -0.07, "Si73": 0.27, "N78": -0.27}, "gap_eV": {"r²SCAN+rVV10": 0.48, "HSE06-D3(BJ)": 0.83}, "dipole_e_Å": 0.22}, {"state": "the path's end", "is": "a minimum", "energy_eV": -2.42, "lengths_Å": {"Si73–Si50": 2.34, "N78–Si49": 1.75, "Si73–N78": 4.1}, "bonded_neighbours_Å": {"Si49": "N78 1.75, Si48 2.37, Si41 2.37, Si52 2.39", "Si50": "Si73 2.34, Si41 2.36, Si42 2.36, Si53 2.40", "Si73": "H75 1.48, H76 1.49, H74 1.49, Si50 2.34", "N78": "Si79 1.73, Si77 1.73, Si49 1.75"}, "hirshfeld_charges_e": {"Si49": 0.14, "Si50": 0.01, "Si73": 0.2, "N78": -0.35}, "moments_muB": {"cell": 0.0, "Si53": 0.6, "Si52": -0.55}, "gap_eV": {"r²SCAN+rVV10": 0.55, "HSE06-D3(BJ)": 0.88}, "dipole_e_Å": -0.04}]}, "structures": {"about": "Positions in Å of the reacting groups and the atoms that hold them, with the vacuum along +z. The slab is periodic in its plane, so two bonded atoms may be printed a cell apart. The minima and saddles are r²SCAN+rVV10's.", "the path's start": "Si41 4.20 6.73 13.77; Si42 6.79 9.40 13.69; Si48 1.43 3.96 13.77; Si49 3.35 4.82 14.92; Si50 5.93 7.71 15.09; Si52 5.04 3.13 15.26; Si53 7.48 6.12 14.44; Si73 3.92 6.33 17.67; H74 3.75 7.71 17.17; H75 5.28 5.78 17.51; H76 3.47 6.25 19.08; Si77 2.56 3.79 17.73; N78 2.77 5.29 16.72; Si79 1.27 6.38 16.49; H80 3.71 3.75 18.66; H81 1.29 3.97 18.47; H82 2.54 2.59 16.88; H83 1.80 7.22 15.41; H84 0.16 5.47 16.14; H85 1.12 7.04 17.80", "the saddle": "Si41 4.22 6.73 13.77; Si42 6.78 9.42 13.69; Si48 1.42 3.95 13.76; Si49 3.33 4.80 14.89; Si50 5.94 7.73 15.13; Si52 5.03 3.12 15.23; Si53 7.50 6.09 14.46; Si73 4.20 6.58 17.05; H74 3.47 7.75 16.51; H75 5.30 5.67 16.66; H76 4.27 6.76 18.53; Si77 2.88 3.99 17.87; N78 2.84 5.33 16.68; Si79 1.29 6.27 16.57; H80 4.21 3.99 18.51; H81 1.84 4.34 18.87; H82 2.57 2.70 17.22; H83 1.49 6.99 15.30; H84 0.17 5.31 16.51; H85 1.23 7.13 17.77", "the path's end": "Si41 4.13 6.71 13.75; Si42 6.81 9.41 13.68; Si48 1.41 3.96 13.77; Si49 3.24 4.88 14.97; Si50 5.93 7.63 14.96; Si52 4.95 3.21 14.85; Si53 7.65 5.96 14.87; Si73 5.39 8.48 17.07; H74 4.45 9.61 16.89; H75 4.76 7.47 17.95; H76 6.63 8.99 17.72; Si77 3.84 4.42 17.89; N78 2.93 5.23 16.65; Si79 1.71 6.43 16.93; H80 5.30 4.65 17.70; H81 3.42 4.97 19.20; H82 3.59 2.96 17.87; H83 2.16 7.71 16.31; H84 0.45 6.01 16.26; H85 1.49 6.63 18.38"}, "notes_on_the_results": {"doubts": ["A lower electronic state turned up at the path's end, and was relaxed there. The path itself was followed in a higher one.", "Another proposed path, which might be lower, came to nothing in DFT. It reacted in another way first."]}, "run_times": ["search for the step's paths with the learned potential PET-MAD and D3(BJ) (85 atoms): 4,709 s on 16 vCPUs (AMD EPYC).", "first guesses at the step's saddles with the learned potential PET-MAD and D3(BJ) (85 atoms): 334 s on 16 vCPUs (AMD EPYC).", "searches for saddles and their ends with a learned potential, and not DFT, 3 runs (85 atoms): 19 to 243 s each on one shared H100.", "turning groups about their bonds, with no energies: 4 s on 4 vCPUs (AMD EPYC).", "relaxations with a learned potential, and not DFT, 2 runs (85 atoms): 21 to 22 s each on one shared H100.", "checks of the proposed structures with the learned potential PET-MAD and D3(BJ), 2 runs (85 atoms): 25 to 233 s each on 8 vCPUs (AMD EPYC).", "r²SCAN+rVV10 relaxation in VASP, with the learned potential PET-MAD choosing the steps, 10 runs (72 to 85 atoms): 317 to 1,837 s each on 32 vCPUs (AMD EPYC, Intel Xeon).", "r²SCAN+rVV10 single point in VASP, after a rough start in RPBE, 13 runs (72 to 85 atoms): 548 to 2,507 s each on 32 vCPUs (AMD EPYC, Intel Xeon).", "r²SCAN+rVV10 relaxation of a molecule in VASP, with the learned potential PET-MAD choosing the steps (13 atoms): 162 s on 8 vCPUs (AMD EPYC).", "r²SCAN+rVV10 single point of a molecule in VASP, after a rough start in RPBE (13 atoms): 125 s on 8 vCPUs (AMD EPYC).", "r²SCAN+rVV10 search for saddles and their ends in VASP, with the learned potential PET-MAD choosing the steps (85 atoms): 8,885 s on 32 vCPUs (Intel Xeon).", "search for the lowest product with the learned potential PET-MAD and D3(BJ) (85 atoms): 379 s on 16 vCPUs (AMD EPYC).", "rev-vdW-DF2 single point in VASP, after a rough start in RPBE, 4 runs (72 to 85 atoms): 693 to 1,057 s each on 16 vCPUs (AMD EPYC, Intel Xeon).", "RPBE single point in VASP, after a rough start in RPBE, 4 runs (72 to 85 atoms): 177 to 684 s each on 16 vCPUs (AMD EPYC, Intel Xeon).", "HSE06-D3(BJ) single point in VASP, after a rough start in RPBE, 5 runs (72 to 85 atoms): 605 to 1,452 s each on 32 vCPUs (AMD EPYC, Intel Xeon).", "rev-vdW-DF2 single point of a molecule in VASP, after a rough start in RPBE (13 atoms): 69 s on 8 vCPUs (Intel Xeon).", "RPBE single point of a molecule in VASP, after a rough start in RPBE (13 atoms): 52 s on 8 vCPUs (Intel Xeon).", "HSE06-D3(BJ) single point of a molecule in VASP, after a rough start in RPBE (13 atoms): 58 s on 8 vCPUs (Intel Xeon).", "rev-vdW-DF2 single point in VASP, after a rough start in RPBE (85 atoms): 326 s on 32 vCPUs (AMD EPYC).", "RPBE single point in VASP, after a rough start in RPBE (85 atoms): 274 s on 32 vCPUs (AMD EPYC).", "r²SCAN+rVV10 force constants by finite differences in VASP, 4 runs (72 to 85 atoms): 3,826 to 18,612 s each on 32 vCPUs (AMD EPYC).", "r²SCAN+rVV10 force constants by finite differences in VASP (13 atoms): 2,981 s on 8 vCPUs (AMD EPYC)."]}